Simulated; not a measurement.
{"material": "amorphous Si₃N₄", "defect": "Ni in place of Si", "method": "These results are calculated by density functional theory, in the hybrid HSE06 unless a key names another functional. The film is modelled by 6 periodic cells, with no surface, which were chosen from 32 for a low energy, a wide gap and few dangling bonds. First learned NEP potentials quenched them from the melt at about 20 K/ps and a chosen density, with springs against gas molecules, and the learned PET-MAD-S 1.6 annealed those. r²SCAN then aged each by keeping whichever of over 100 local disturbances lowered it, and r²SCAN+rVV10 relaxed it to zero stress. Plain r²SCAN then relaxed its atoms once more. Each site is a random Si atom of a cell. The film only relaxes about the defect, and isn't melted or annealed with it, so an impurity that was there during growth may be bonded otherwise. Our plane-wave PAW DFT code relaxed each charge at fixed volume and spin, first in r²SCAN (500 eV) from distorted starts and from the neighbouring charges' structures, and then in HSE06 (450 eV) from the best of those, and at some sites also from the bond that two holes make in the cell with nothing added, at Γ. Spin–orbit coupling and zero-point motion are left out. Charged cells have Kumagai and Oba's correction, and vertical levels that of Gake et al., both in our own code, with the film's dielectric constants from perturbation theory in r²SCAN, at Γ in one to three of its cells. A carrier that is trapped away from the defect gets a point charge of its own, even in a neutral cell. Where such a neutral has one pair and no spin, the defect's point charge is shifted by the dipole of the ions' moves. With a distant carrier the correction is rough, and can be off by more than the error stated below.", "known_error": "In our tests, mostly on vacancies, H and main-group guests in oxides and nitrides, a site's thermodynamic level in HSE06 moved by 0.05 eV in VASP at the same structures (root mean square), by 0.2 in a cell four times as large, and by 0.2 with 60% more starts, which moved a mean of six sites by 0.1. Most hardly moved, and a few by 1 eV or more. Those starts moved HSE06's vertical levels by 0.4 eV, and formation energies in both HSE06 and r²SCAN by 0.2, apart from two sites in Si₃N₄. Where we compared them, HSE06's gaps of such cells lay from about 1.5 eV under measured ones (SiO₂ and AlN) to about 1 over (Nb₂O₅), so whether a level near an edge is in a real film's gap isn't settled.", "check_against_measurements": "We found no measured level of an identified defect in an amorphous nitride. In HSE06, eleven vertical levels in amorphous oxides were 0.9 eV from measured absorption, photoemission and detrapping energies (root mean square), which misses our bar of 0.6, though an absorption also has the attraction that these leave out. The error in a change was 1.2 eV, against 2.1 for predicting none. HSE06's thermodynamic levels in two silicate glasses failed against redox potentials in melts: under 80% of pairs were in order, and changes were worse than predicting none. A melt compensates each charge and these cells don't, and the errors follow the defect's charge, by about 1 eV for each unit.", "definitions": "A level is the Fermi level at which two relaxed charges are equal in energy, whatever barrier lies between them. A vertical level keeps the atoms of its first charge, and has no attraction between electron and hole. Each method's edges are its own highest filled and lowest empty levels of the same cell with nothing added. They can be tail states, and they and the film's own traps can lie on the miscoordinated atoms that a fast quench leaves. U is the level at which a charge gains an electron less that at which it loses one. It is given only at sites where every carrier is on or beside the defect, and the spin on the Ni changes in both steps with no bond between anions made or broken, so its mean needn't be the difference of the mean levels. A carrier counts as spread if under about half of it lies in a sphere of 15 atoms' volume. So small a cell can't hold a shallow, hydrogen-like state. A state with no unpaired electron is spin-restricted. Some vertical levels' final states were also tried with two unpaired electrons, of parallel or opposed spins, and the lowest that is on or beside the defect counts. Each method has its own state of each charge, which is the lowest that it found before any correction, except that one with a spread carrier has to be 0.7 eV lower to count, and one with a carrier trapped elsewhere 0.5 eV. Charges that weren't tried can be lower, as the film itself can trap further carriers. A bond is any contact within 0.45 Å of the covalent radii's sum that no third atom bridges at over 80°. But two cations, or two anions, that have two N or O neighbours in common count as bonded only if they share a filled orbital near the gap. Formation energies have the Fermi level at the method's own valence edge, and exchange atoms with fcc Ni and Si. They leave out what the glass itself gained, where undoing the defect shows a gain. If the Ni held all the change, its formal valence would be the charge plus 4. An atom's spin or share is that in its Voronoi cell. Where a state lists contacts between the film's cations, two that have an N or O neighbour in common appear only if they share a filled orbital near the gap. A real bond can be missing from that list.", "charges_tried": ["+1", "0", "−1", "−2", "−3"], "site": "1 of 6", "place_angstrom": [8.1, 5.7, 3.0], "bonds_of_the_Si_that_was_there_in_r2scan": "N at 1.69, N at 1.74, N at 1.75, N at 1.78 Å", "the_host_cells_atoms_by_number_of_bonds_in_r2scan": {"N": {"2": 2, "3": 59, "4": 3}, "Si": {"4": 47, "5": 1}}, "structure_before_relaxing_made_from_the_r2scan_host": {"lattice_angstrom": [[10.575, -0.064, 0.261], [-0.064, 10.598, 0.263], [0.263, 0.264, 11.013]], "positions_angstrom": {"N1": [5.86, 10.84, 11.1], "N2": [1.04, 10.21, 10.11], "N3": [1.37, 6.85, 0.72], "N4": [6.43, 2.37, 1.78], "N5": [6.8, 9.66, 8.43], "N6": [8.39, 6.2, 10.45], "N7": [9.11, 1.7, 3.11], "N8": [3.41, 5.21, 10.64], "N9": [2.42, 2.71, 6.55], "N10": [6.67, 8.37, 11.04], "N11": [2.14, 8.82, 8.37], "N12": [4.31, 4.57, 7.54], "N13": [10.57, 7.93, 3.21], "N14": [2.46, 6.14, 8.75], "N15": [5.8, 4.85, 0.33], "N16": [7.61, 4.13, 3.67], "N17": [10.26, 10.36, 1.89], "N18": [6.0, 1.8, 7.98], "N19": [4.03, 0.7, 6.29], "N20": [7.78, 2.88, 6.27], "N21": [1.61, 2.52, 3.01], "N22": [7.38, 2.46, 10.07], "N23": [0.66, 5.0, 5.82], "N24": [8.38, 9.47, 3.97], "N25": [6.26, 0.21, 5.34], "N26": [8.85, 6.24, 7.53], "N27": [10.48, 2.3, 5.57], "N28": [8.78, 1.52, 8.12], "N29": [8.35, 6.68, 4.36], "N30": [3.2, 0.76, 8.81], "N31": [2.04, 1.33, 0.42], "N32": [7.31, 10.53, 1.84], "N33": [10.16, 8.44, 5.83], "N34": [1.06, 0.19, 6.83], "N35": [1.49, 5.61, 3.24], "N36": [4.04, 6.52, 1.69], "N37": [0.43, 5.0, 10.42], "N38": [5.37, 7.15, 4.33], "N39": [10.44, 2.09, 10.45], "N40": [3.53, 3.65, 1.97], "N41": [6.86, 6.54, 2.11], "N42": [10.54, 3.8, 8.13], "N43": [7.3, 8.27, 6.18], "N44": [0.49, 6.99, 7.58], "N45": [6.46, 5.39, 5.93], "N46": [9.54, 5.72, 2.01], "N47": [3.12, 4.54, 4.73], "N48": [3.68, 8.89, 10.78], "N49": [2.29, 3.32, 9.22], "N50": [8.63, 10.54, 10.34], "N51": [7.07, 4.43, 8.45], "N52": [9.64, 9.11, 8.41], "N53": [4.94, 8.86, 2.1], "N54": [4.69, 2.59, 10.42], "N55": [8.99, 0.14, 5.95], "N56": [4.15, 0.78, 2.23], "N57": [5.3, 2.98, 5.49], "N58": [2.66, 7.0, 5.89], "N59": [3.76, 9.32, 4.57], "N60": [6.28, 6.78, 8.38], "N61": [2.3, 9.06, 2.24], "N62": [4.75, 8.52, 6.75], "N63": [8.3, 3.71, 0.99], "N64": [0.56, 10.64, 4.13], "Si65": [5.8, 1.62, 9.67], "Si66": [0.72, 9.53, 2.73], "Si67": [7.63, 9.87, 5.49], "Si68": [2.42, 4.09, 3.21], "Si69": [3.72, 9.75, 2.94], "Si70": [4.95, 8.96, 0.35], "Si71": [2.12, 7.3, 7.59], "Si72": [2.7, 9.78, 9.67], "Si73": [0.77, 0.85, 11.01], "Si74": [4.17, 4.9, 0.93], "Si75": [7.39, 2.81, 8.03], "Si76": [10.58, 10.13, 5.98], "Si77": [6.89, 6.89, 5.23], "Si78": [8.92, 1.62, 9.87], "Si79": [9.34, 8.07, 4.35], "Si80": [0.84, 3.38, 6.35], "Si81": [9.26, 5.02, 0.46], "Si82": [5.87, 5.29, 7.54], "Si83": [10.4, 5.42, 7.49], "Si84": [5.35, 7.23, 2.63], "Si85": [7.79, 5.95, 8.82], "Si86": [7.97, 2.89, 2.5], "Si87": [0.63, 3.56, 9.45], "Si88": [6.81, 3.87, 5.22], "Si89": [6.26, 8.34, 7.6], "Si90": [1.91, 5.74, 4.95], "Si91": [9.7, 7.76, 7.34], "Si92": [5.56, 1.5, 6.33], "Si93": [8.32, 10.19, 8.65], "Si94": [6.71, 3.36, 0.37], "Si95": [8.81, 0.06, 2.5], "Si96": [3.34, 4.7, 8.97], "Si97": [7.46, 9.94, 11.36], "Si98": [3.16, 2.06, 9.98], "Si99": [0.45, 6.52, 2.19], "Si100": [6.74, 6.39, 0.4], "Si101": [1.89, 6.0, 10.43], "Si102": [9.05, 1.78, 6.37], "Si103": [2.88, 2.01, 1.82], "Si104": [3.81, 3.69, 6.05], "Si105": [0.2, 1.76, 3.68], "Si106": [4.66, 10.0, 5.84], "Si107": [2.61, 1.06, 7.12], "Si108": [0.65, 9.73, 8.48], "Si109": [2.79, 7.73, 1.17], "Si110": [4.08, 7.78, 5.33], "Si111": [5.81, 0.81, 1.54], "Ni112": [8.1, 5.7, 3.0]}}, "gap_in_hse06_ev": 4.44, "gap_in_r2scan_ev": 3.48, "levels": [{"charges": "+1/0", "above_valence_edge_in_hse06_ev": 1.42, "below_conduction_edge_in_hse06_ev": 3.01, "above_valence_edge_in_r2scan_ev": 0.15, "notes_on_hse06": ["Here a carrier lies mainly on the film's atoms beyond the defect's first neighbours at charge +1, in a trap that the film has anyway or that the defect made."]}, {"charges": "0/−1", "above_valence_edge_in_hse06_ev": 0.39, "below_conduction_edge_in_hse06_ev": 4.05, "above_valence_edge_in_r2scan_ev": 0.29}, {"charges": "−1/−2", "above_valence_edge_in_hse06_ev": 1.96, "below_conduction_edge_in_hse06_ev": 2.47, "above_valence_edge_in_r2scan_ev": 1.67}, {"charges": "−2/−3", "above_valence_edge_in_hse06_ev": 3.62, "below_conduction_edge_in_hse06_ev": 0.81, "above_valence_edge_in_r2scan_ev": 2.76, "notes_on_hse06": ["Here a carrier lies mainly on the film's atoms beyond the defect's first neighbours at charge −3, in a trap that the film has anyway or that the defect made."]}, {"charges": "+1/−1", "above_valence_edge_in_hse06_ev": 0.91, "below_conduction_edge_in_hse06_ev": 3.53, "above_valence_edge_in_r2scan_ev": 0.22, "notes_on_hse06": ["Here a carrier lies mainly on the film's atoms beyond the defect's first neighbours at charge +1, in a trap that the film has anyway or that the defect made."]}], "vertical_levels": [{"from_charge": "0", "to_charge": "−1", "above_valence_edge_in_hse06_ev": 1.1, "below_conduction_edge_in_hse06_ev": 3.34}, {"from_charge": "−1", "to_charge": "−2", "above_valence_edge_in_hse06_ev": 2.63, "below_conduction_edge_in_hse06_ev": 1.8}, {"from_charge": "−2", "to_charge": "−1", "above_valence_edge_in_hse06_ev": 1.3, "below_conduction_edge_in_hse06_ev": 3.14}], "u_by_charge_in_hse06_ev": {"−1": 1.57}, "states_in_hse06": [{"charge": "+1", "unpaired_electrons": 3, "carriers": "some trapped elsewhere in the film", "lowest_of_the_charges_tried_at_fermi_levels": "below 0.91 eV", "formation_energy_in_r2scan_ev": 5.82, "correction_included_in_hse06_ev": 0.43, "bonds_of_the_added_Ni": "N at 1.86, N at 1.88, N at 1.89, N at 1.89 Å", "new_bonds_between_anions": ["N14–N44 at 1.47 Å"], "atoms_with_most_spin": [{"atom": "Ni112", "spin": 1.98}, {"atom": "N41", "spin": 0.23, "from_the_added_atom_angstrom": 1.9, "bonds": "Si at 1.69, Si at 1.69, Ni at 1.86 Å"}, {"atom": "N46", "spin": 0.2, "from_the_added_atom_angstrom": 1.9, "bonds": "Si at 1.65, Si at 1.67, Ni at 1.88 Å"}, {"atom": "N16", "spin": 0.19, "from_the_added_atom_angstrom": 1.9, "bonds": "Si at 1.68, Si at 1.69, Ni at 1.89 Å"}], "trapped_pairs": [{"what": "two holes, in a new bond", "mainly_on": [{"atom": "N14", "from_the_added_atom_angstrom": 6.6, "bonds": "N at 1.47, Si at 1.80, Si at 1.80, Si at 1.86 Å"}, {"atom": "N44", "from_the_added_atom_angstrom": 6.4, "bonds": "N at 1.47, Si at 1.69, Si at 1.69 Å"}]}], "other_minima": [{"uncorrected_energy_over_this_in_hse06_ev": 1.06, "unpaired_electrons": 5}, {"uncorrected_energy_over_this_in_hse06_ev": 1.27, "unpaired_electrons": 3}, {"uncorrected_energy_over_this_in_hse06_ev": 1.3, "unpaired_electrons": 1}, {"uncorrected_energy_over_this_in_hse06_ev": 1.4, "unpaired_electrons": 5}, {"uncorrected_energy_over_this_in_hse06_ev": 1.49, "unpaired_electrons": 1}, {"uncorrected_energy_over_this_in_hse06_ev": 1.71, "unpaired_electrons": 3, "carriers": "on or beside the defect"}, {"uncorrected_energy_over_this_in_hse06_ev": 1.81, "unpaired_electrons": 3, "carriers": "on or beside the defect"}, {"uncorrected_energy_over_this_in_hse06_ev": 1.88, "unpaired_electrons": 1, "carriers": "on or beside the defect"}], "unpaired_electrons_tried_in_either_method": [1, 3, 5], "starts": {"HSE06": 10, "r²SCAN": 22}, "largest_force_ev_per_angstrom": 0.037, "relaxed_positions_of_atoms_that_moved_over_0.15_angstrom": {"N8": [3.45, 5.4, 10.48], "N14": [2.13, 6.16, 8.75], "N16": [7.54, 3.94, 3.77], "N26": [9.02, 6.31, 7.63], "N40": [3.44, 3.7, 1.84], "N43": [7.48, 8.24, 6.32], "N44": [0.9, 6.55, 8.04], "Si71": [2.22, 7.44, 7.47], "Si91": [9.14, 7.94, 7.11]}}, {"charge": "0", "unpaired_electrons": 2, "carriers": "on or beside the defect", "formation_energy_in_r2scan_ev": 5.97, "bonds_of_the_added_Ni": "N at 1.86, N at 1.86, N at 1.86, N at 1.88, N at 2.31 Å", "atoms_with_most_spin": [{"atom": "Ni112", "spin": 1.38}, {"atom": "N41", "spin": 0.3, "from_the_added_atom_angstrom": 1.9, "bonds": "Si at 1.71, Si at 1.72, Ni at 1.86 Å"}, {"atom": "N46", "spin": 0.2, "from_the_added_atom_angstrom": 1.9, "bonds": "Si at 1.67, Si at 1.68, Ni at 1.86 Å"}, {"atom": "N16", "spin": 0.19, "from_the_added_atom_angstrom": 1.9, "bonds": "Si at 1.69, Si at 1.69, Ni at 1.88 Å"}], "other_minima": [{"uncorrected_energy_over_this_in_hse06_ev": -0.41, "unpaired_electrons": 2, "carriers": "some trapped elsewhere in the film"}, {"uncorrected_energy_over_this_in_hse06_ev": -0.3, "unpaired_electrons": 4, "carriers": "some trapped elsewhere in the film"}, {"uncorrected_energy_over_this_in_hse06_ev": 0.12, "unpaired_electrons": 0}, {"uncorrected_energy_over_this_in_hse06_ev": 0.88, "unpaired_electrons": 0, "carriers": "some trapped elsewhere in the film"}, {"uncorrected_energy_over_this_in_hse06_ev": 1.55, "unpaired_electrons": 4, "carriers": "some trapped elsewhere in the film"}], "unpaired_electrons_tried_in_either_method": [0, 2, 4], "starts": {"HSE06": 6, "r²SCAN": 22}, "largest_force_ev_per_angstrom": 0.01, "relaxed_positions_of_atoms_that_moved_over_0.15_angstrom": {"N16": [7.53, 3.98, 3.78], "N46": [9.67, 5.81, 1.92], "N63": [8.24, 3.9, 1.17], "Ni112": [8.08, 5.51, 2.83]}}, {"charge": "−1", "unpaired_electrons": 3, "carriers": "on or beside the defect", "lowest_of_the_charges_tried_at_fermi_levels": "above 0.91 eV and below 1.96 eV", "formation_energy_in_r2scan_ev": 6.26, "correction_included_in_hse06_ev": 0.17, "bonds_of_the_added_Ni": "N at 1.86, N at 1.86, N at 1.89, N at 1.90 Å", "atoms_with_most_spin": [{"atom": "Ni112", "spin": 1.97}, {"atom": "N41", "spin": 0.23, "from_the_added_atom_angstrom": 1.9, "bonds": "Si at 1.69, Si at 1.70, Ni at 1.86 Å"}, {"atom": "N29", "spin": 0.19, "from_the_added_atom_angstrom": 1.9, "bonds": "Si at 1.67, Si at 1.68, Ni at 1.86 Å"}, {"atom": "N46", "spin": 0.19, "from_the_added_atom_angstrom": 1.9, "bonds": "Si at 1.66, Si at 1.67, Ni at 1.89 Å"}], "other_minima": [{"uncorrected_energy_over_this_in_hse06_ev": 0.28, "unpaired_electrons": 1}], "unpaired_electrons_tried_in_either_method": [1, 3], "starts": {"HSE06": 2, "r²SCAN": 16}, "largest_force_ev_per_angstrom": 0.041, "relaxed_positions_of_atoms_that_moved_over_0.15_angstrom": {"N16": [7.54, 3.94, 3.75], "N46": [9.67, 5.72, 1.93]}}, {"charge": "−2", "unpaired_electrons": 2, "carriers": "on or beside the defect", "lowest_of_the_charges_tried_at_fermi_levels": "above 1.96 eV and below 3.62 eV", "formation_energy_in_r2scan_ev": 7.93, "correction_included_in_hse06_ev": 0.77, "bonds_of_the_added_Ni": "N at 1.92, N at 1.94, N at 1.95, N at 1.96 Å", "atoms_with_most_spin": [{"atom": "Ni112", "spin": 1.66}], "unpaired_electrons_tried_in_either_method": [0, 2], "starts": {"HSE06": 1, "r²SCAN": 14}, "largest_force_ev_per_angstrom": 0.012, "relaxed_positions_of_atoms_that_moved_over_0.15_angstrom": {"N16": [7.47, 3.85, 3.78], "N41": [6.85, 6.7, 2.08], "N46": [9.69, 5.83, 1.86], "Ni112": [8.12, 5.5, 2.96]}}, {"charge": "−3", "unpaired_electrons": 3, "carriers": "some trapped elsewhere in the film", "lowest_of_the_charges_tried_at_fermi_levels": "above 3.62 eV", "formation_energy_in_r2scan_ev": 10.7, "correction_included_in_hse06_ev": 1.6, "bonds_of_the_added_Ni": "N at 1.92, N at 1.95, N at 1.96, N at 1.96 Å", "atoms_with_most_spin": [{"atom": "Ni112", "spin": 1.65}, {"atom": "Si97", "spin": 0.64, "from_the_added_atom_angstrom": 4.4, "bonds": "N at 1.72, N at 1.79, N at 1.80 Å"}], "other_minima": [{"uncorrected_energy_over_this_in_hse06_ev": 0.68, "unpaired_electrons": 3}], "unpaired_electrons_tried_in_either_method": [1, 3], "starts": {"HSE06": 2, "r²SCAN": 16}, "largest_force_ev_per_angstrom": 0.019, "relaxed_positions_of_atoms_that_moved_over_0.15_angstrom": {"N1": [5.64, 11.04, 11.1], "N16": [7.46, 3.85, 3.77], "N41": [6.87, 6.72, 2.06], "N46": [9.71, 5.85, 1.84], "N54": [4.6, 2.83, 10.19], "Si70": [5.06, 9.11, 0.26], "Si97": [7.97, 9.48, 11.64], "Ni112": [8.13, 5.5, 2.94]}}]}